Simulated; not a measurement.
{"formula": "Hf2Fe3Ge", "space_group": "R-3m", "property": "magnetic moments under pressure", "method": {"name": "r²SCAN, from cells of slightly less and more volume with the shape and atoms relaxed, at 0 K", "program": "dft", "known_error": "In our tests of r²SCAN on three strongly magnetic metals, the net moment's fall with pressure was within 12% of the measured one in two of them, but three times too small in YFe₂, and in 29 crystals whose d ln m/d ln V was 1 or more, another meta-GGA found no magnetic order in half, and typically differed by a factor of two in the rest."}, "notes": ["The values leave out spin–orbit coupling.", "The remaining notes are on the crystal's structure and ground state.", "r²SCAN puts the magnetic metals Cr, Fe and Co too low in energy beside many of their compounds, so one that has been made can seem unstable, most of all where that element is among its competing phases.", "r²SCAN can give a metal moments that are too large, or that the real one lacks, and can choose the wrong order."], "caution": "The crystal's structure or ground state is in some doubt; see the notes after the results.", "values": {"log_moment_slope_with_log_volume": 1.62, "hydrostatic_bulk_modulus_GPa": 156}, "structure": {"cell": {"a": 4.959, "c": 12.36}, "sites": [["Hf", "6c", 0, 0, 0.3782], ["Fe", "9d", 0.5, 0, 0.5], ["Ge", "3a", 0, 0, 0]], "relaxed_in": "r²SCAN", "starting_structure": "a calculated one from the Alexandria database"}, "ground_state": {"method": "r²SCAN", "program": "dft", "energy_above_hull_meV_per_atom": 40, "magnetic_order": "ferromagnetic"}, "notes_on_the_results": {"notes": ["With 2% less and more volume (steps of 0.02 in ln V), and the shape and atoms relaxed, in the same magnetic order, the pressure changes by +3.27 and −2.96 GPa, which is a bulk modulus of 156 GPa. Each 1% of volume changes a by 0.31% and c by 0.37%.", "The integral of the spin density's size, which is 1.45 μB per atom, changes by −3.24% when squeezed and by +3.26% when stretched, so d ln m/d ln V is 1.62. The net moment changes by −0.063 and +0.076 μB per formula unit.", "The remaining notes are on the crystal's structure and ground state.", "Another structure of this formula, one built by analogy with a form of Zr₂Fe₃Ge, in space group P6_3/mmc, lies 30 meV per atom below the crystal."]}, "run_times": {"this_property": ["r²SCAN relaxation in a fixed cell, 5 runs (6 atoms, 1,024 k-points, spin-polarised): from 14 s (3 steps) to 33 s (1 step) on 16 vCPUs, summing to 1.7 min."]}}